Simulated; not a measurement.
{"formula": "TaAs2", "space_group": "C2/m", "property": "orbital make-up of the electronic states", "method": {"name": "r²SCAN, with Löwdin's projections of the states", "program": "our DFT code", "known_error": "In our tests on 61 crystals, our DFT code and VASP agreed within 0.05 eV on a centre and 1 point on a share nine times in ten, but another choice of orbitals often changes a share by 10 to 60% of itself, and typically moves a centre by 0.1 eV, or by 0.3 for an early metal's d and 0.7 for a metal's p."}, "notes": ["Our DFT code projects the states on free atoms' orbitals, made orthogonal by Löwdin's method, and our own script averages over energy, so counts and shares are approximate.", "A shell's centre is the mean energy of the middle 80% of its filled states, over all its element's atoms, and its marks are the means around their 10% and 90% points. Its count includes its share of the bonds, so a formally empty shell has one too.", "Energies are from the Fermi level, and states are counted down to −17 eV. A shell may have gaps between its marks, so its centre is a mean and needn't be a level. Weight in a distant band can pull a mark far out, and the centre too.", "Densities of states are of both spins, and are converged to about 5%, except beside narrow peaks and in dips. Those at the Fermi level are averaged over about 0.1 eV, so beside a steep edge they take in its tail.", "The rest of the states lies in shells that aren't named, such as most elements' outer s, or in no orbital, as between the atoms. Most metals' empty p shells aren't projected on, so their neighbours' counts and shares take in part of that weight.", "These states are calculated without spin–orbit coupling, which would split Ta 5d."], "structure": {"cell": {"a": 9.365, "b": 3.417, "c": 7.799, "beta": 119.77}, "sites": [["Ta", "4i", 0.1574, 0, 0.1962], ["As", "4i", 0.1398, 0, 0.5279], ["As", "4i", 0.4054, 0, 0.1057]], "relaxed_in": "r²SCAN", "starting_structure": "a calculated one from the Materials Project"}, "values": {"filled_shells": {"Ta 5d": {"electrons_per_atom": 4.0, "centre_eV": -2.91, "lower_mark_eV": -8.4, "upper_mark_eV": -1.0}, "As 4s": {"electrons_per_atom": 1.6, "centre_eV": -11.22, "lower_mark_eV": -13.3, "upper_mark_eV": -6.3}, "As 4p": {"electrons_per_atom": 3.5, "centre_eV": -3.55, "lower_mark_eV": -7.4, "upper_mark_eV": -1.3}}, "states_at_the_fermi_level_per_eV_per_atom": 0.066, "mean_states_per_eV_per_atom_in_ranges_from_the_fermi_level": {"−1.5 to 0 eV": 0.42, "−0.3 to 0 eV": 0.1, "0 to 0.3 eV": 0.055, "0 to 1.5 eV": 0.32}, "shares_at_the_fermi_level_percent": {"Ta 5d": 56, "As 4p": 40, "As 4s": 3, "the rest": 2}, "states_at_the_fermi_level_per_eV_per_atom_of_its_element": {"Ta 5d": 0.11, "As 4s": 0.003, "As 4p": 0.039}}, "ground_state": {"method": "r²SCAN", "program": "our DFT code", "energy_above_hull_meV_per_atom": 0, "magnetic_order": "none"}, "notes_on_the_results": {"notes": ["Within 1.5 eV of the Fermi level the density of states, per eV and atom and averaged over about 0.1 eV, is highest (0.76) at −1.25 eV. Within 1.5 eV of the Fermi level it is lowest (0.047) at +0.10 eV."]}, "run_times": {"this_property": ["Our DFT code, r²SCAN single point with density of states (6 atoms, 11×11×11 k-mesh, 21×21×21 k-mesh for the density of states): 44 s on 16 vCPUs (AMD EPYC)."]}}